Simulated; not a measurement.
{"material": "amorphous Ge₂₄In₂₀Te₅₆", "nominal_atomic_percent": {"Ge": 24.0, "In": 20.0, "Te": 56.0}, "how_its_cells_were_made": "A learned potential (a NEP) cooled 6 melts of about 100 atoms (starting temperature 1200 K) at 0.7 to 2.1 K/ps, under 0.3 GPa, and another, PET-MAD, annealed them. VASP, in r²SCAN+rVV10 without spin, then relaxed each glass's atoms and volume at 0 K. The melts were cooled under a load, which was chosen to bring six trial glasses near their measured densities. So fast a quench leaves more disorder than a real glass has, and the composition may really crystallise or unmix.", "cell": "Number 4 of 6. One cell's values scatter about the glass's.", "atoms_in_the_cell": {"Ge": 24, "In": 20, "Te": 56}, "structure": {"method": "A learned potential's quench, last relaxed in r²SCAN+rVV10 by our DFT code.", "cubic_cell_side_angstrom": 14.83, "positions_angstrom": {"Ge": [[3.17, 13.39, 6.88], [6.57, 12.71, 14.31], [7.83, 10.83, 11.21], [8.72, 11.11, 7.09], [5.85, 6.09, 2.98], [4.4, 13.0, 12.79], [10.62, 9.64, 3.73], [9.42, 7.07, 9.24], [2.69, 4.56, 5.45], [9.46, 9.93, 14.54], [3.85, 11.91, 10.58], [6.61, 12.47, 8.22], [13.8, 5.59, 13.61], [1.62, 11.13, 9.55], [5.72, 7.26, 0.65], [6.38, 5.35, 9.99], [11.55, 9.35, 13.12], [6.84, 2.19, 4.53], [5.23, 0.43, 11.93], [14.62, 1.37, 2.5], [3.05, 8.28, 4.05], [11.63, 12.35, 13.1], [2.75, 13.69, 1.09], [13.0, 12.61, 1.88]], "In": [[10.03, 5.93, 1.79], [3.04, 6.8, 12.07], [10.61, 13.68, 10.85], [0.43, 9.47, 12.98], [6.31, 12.79, 4.17], [11.05, 2.26, 3.96], [3.33, 11.06, 1.42], [2.04, 3.05, 8.97], [7.93, 2.05, 0.37], [14.7, 8.92, 6.75], [12.92, 3.77, 8.44], [9.28, 4.3, 12.21], [14.7, 9.54, 3.22], [12.07, 1.91, 14.53], [8.33, 2.6, 8.63], [1.05, 1.05, 12.73], [2.37, 4.57, 0.86], [10.42, 14.6, 6.8], [11.33, 6.87, 6.05], [3.1, 0.8, 5.46]], "Te": [[5.16, 7.38, 5.2], [14.14, 14.75, 10.7], [8.12, 5.12, 3.87], [1.78, 1.82, 0.69], [12.43, 0.06, 4.87], [10.22, 9.72, 10.73], [13.78, 10.15, 0.62], [0.08, 6.13, 1.03], [4.23, 2.85, 7.11], [9.11, 8.65, 5.8], [6.17, 11.25, 1.85], [3.25, 9.51, 12.84], [9.04, 12.41, 4.75], [7.01, 9.92, 13.48], [4.12, 4.04, 3.08], [0.63, 13.57, 2.85], [13.26, 14.13, 14.42], [3.21, 8.17, 1.41], [6.89, 3.0, 11.06], [9.75, 1.44, 13.08], [12.67, 7.75, 8.3], [10.98, 12.22, 8.18], [4.33, 14.12, 9.1], [4.89, 11.45, 6.23], [0.9, 2.44, 4.84], [5.79, 10.2, 9.58], [8.03, 4.83, 14.78], [14.2, 10.99, 10.89], [7.65, 0.61, 6.75], [9.87, 12.46, 0.3], [0.82, 12.64, 7.57], [4.0, 6.14, 9.51], [13.66, 3.19, 12.54], [10.96, 4.01, 6.27], [11.37, 6.59, 13.88], [11.3, 5.33, 10.37], [3.12, 2.51, 11.55], [4.48, 5.21, 13.94], [0.73, 7.08, 4.55], [7.78, 7.01, 11.41], [2.21, 8.93, 8.3], [0.5, 5.22, 8.12], [10.79, 1.39, 9.31], [8.69, 0.99, 2.9], [5.01, 0.34, 3.45], [0.18, 6.88, 11.65], [14.55, 1.35, 8.41], [13.08, 10.69, 5.2], [7.64, 5.19, 7.71], [5.51, 0.79, 14.59], [2.29, 10.78, 4.22], [12.1, 7.26, 3.39], [12.15, 3.69, 1.86], [7.69, 13.44, 11.08], [8.7, 8.54, 1.79], [1.82, 13.15, 13.43]]}}, "density": {"method": "The volume that VASP's r²SCAN+rVV10 gave after the learned potential's quench.", "known_error": "It was about 4% under the measured density in 32 chalcogenide glasses and films.", "g_per_cm3": 5.69}, "thermal_conductivity": {"method": "Calculated by the harmonic theory of Allen and Feldman, in r²SCAN+rVV10 without spin, by our plane-wave PAW DFT code. That relaxed the cell's atoms again at its volume, to 0.003 eV/Å, and found its force constants by perturbation theory, at 300 eV and Γ. They were interpolated to 4×4×4 wavevectors. The long-ranged forces of the Born charges are left out in this cell, where the filled and empty levels at that k-point, which may be a defect's, lie within 0.5 eV, and the levels there are smeared by 0.05 eV. A mode's diffusivity sums its couplings to the others by the heat flux, and we gave that sum's delta function a Gaussian's standard deviation of 0.32 meV, which is four spacings of the lower half of the modes. The modes have Bose–Einstein statistics, and the structure is frozen at every temperature. Anharmonicity, the long free paths of sound waves, any electrons' heat and a film's interfaces are left out.", "known_error": "It usually reads low, and it failed its check on changes. For about 35 chalcogenide glasses and films at room temperature, it gave a median of about 0.75 of the measured value, and 0.6 to 1.15 for eight in ten. Most bulk selenides read about 0.7, as did Ge₂Sb₂Te₅, the best-measured film, while one laboratory's films and two Te-rich glasses mostly read high. It followed the changes among bulk Ge–Ga–Se glasses, but among like tellurides it did worse than assuming none. Other temperatures are unchecked, and many such glasses soften or crystallise below 600 K.", "at_300_k_w_per_m_k": 0.144, "along_x_y_and_z_at_300_k_w_per_m_k": [0.139, 0.146, 0.146], "by_temperature_w_per_m_k": {"100 K": 0.134, "150 K": 0.14, "200 K": 0.142, "250 K": 0.143, "300 K": 0.144, "400 K": 0.144, "500 K": 0.145, "600 K": 0.145}}, "notes_on_the_results": {"remarks": ["2 of the 6 melts showed Bragg peaks at first, and ended amorphous only when cooled again, faster."]}, "run_times": ["r²SCAN+rVV10 relaxation, perturbation theory and Allen–Feldman sums in our DFT code (100 atoms): 2,836 s on 16 vCPUs (AMD EPYC)."]}